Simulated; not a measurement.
{"formula": "KNbOBr4", "space_group": "C2", "property": "Bader charges", "method": {"name": "r²SCAN+rVV10, with Bader's analysis of the density", "program": "our DFT code", "known_error": "In our tests on over 100 crystals, our DFT code's and VASP's mean charges of an element differed by 0.01 e in the median, and by about 0.3 e at most, in perchlorates, where our DFT code's match a calculation with all the electrons."}, "notes": ["A Bader charge is not an oxidation state: in a salt it's usually smaller, and in an alloy it also counts how the atoms share the space.", "Our own script averages the atoms' charges, and gives any maximum of the density on a bond between two like atoms of a non-metal or metalloid to those atoms.", "The remaining notes are on the crystal's structure and ground state.", "The gap of a halide in r²SCAN+rVV10 is typically 25 to 35% too narrow, by our tests."], "structure": {"cell": {"a": 13.173, "b": 4, "c": 7.527, "beta": 107.1}, "sites": [["K", "2a", 0, 0, 0], ["Nb", "2b", 0, 0.5642, 0.5], ["O", "2b", 0, 0.0046, 0.5], ["Br", "4c", 0.1412, 0.4952, 0.3326], ["Br", "4c", 0.1448, 0.4959, 0.8109]], "relaxed_in": "r²SCAN+rVV10", "starting_structure": "a calculated one, made by putting other elements into a structure from the Materials Project or the Crystallography Open Database and relaxing it with the learned potential PET-OMat"}, "values": {"mean_charges_e": {"K": 0.84, "Nb": 2.43, "O": -1.05, "Br": -0.56}, "mean_basin_volumes_Å3": {"K": 20.6, "Nb": 11.3, "O": 15.1, "Br": 35.7}}, "ground_state": {"method": "r²SCAN+rVV10", "program": "our DFT code", "energy_above_hull_meV_per_atom": 0, "magnetic_order": "none"}, "run_times": {"this_property": ["Our DFT code, r²SCAN+rVV10 single point with Bader charges (7 atoms, 225 k-points): 25 s on 4 vCPUs (AMD EPYC)."]}}